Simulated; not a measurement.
{"formula": "TaNb6Ru", "space_group": "I4/mmm", "property": "Bader charges", "method": {"name": "r²SCAN, with Bader's analysis of the density", "program": "our DFT code", "known_error": "In our tests on over 100 crystals, our DFT code's and VASP's mean charges of an element differed by 0.01 e in the median, and by about 0.3 e at most, in perchlorates, where our DFT code's match a calculation with all the electrons."}, "notes": ["Sites are numbered by element in the order of the structure's list, and are given only where an element's atoms differ by 0.05 e or more.", "A Bader charge is not an oxidation state: in a salt it's usually smaller, and in an alloy it also counts how the atoms share the space.", "Our own script averages the atoms' charges, and gives any maximum of the density on a bond between two like atoms of a non-metal or metalloid to those atoms.", "Electrons between the atoms, as in an electride, count as an atom's unless the density has a maximum there.", "The values leave out spin–orbit coupling."], "structure": {"cell": {"a": 4.606, "c": 13.072}, "sites": [["Ta", "2a", 0, 0, 0], ["Nb", "4e", 0, 0, 0.246], ["Nb", "8g", 0, 0.5, 0.1228], ["Ru", "2b", 0, 0, 0.5]], "relaxed_in": "r²SCAN", "starting_structure": "a calculated one from the Alexandria database"}, "values": {"mean_charges_e": {"Ta": 0.02, "Nb": 0.23, "Ru": -1.4}, "charges_of_unlike_sites_e": {"Nb1": 0.03, "Nb2": 0.33}, "mean_basin_volumes_Å3": {"Ta": 17.6, "Nb": 16.7, "Ru": 20.6}}, "ground_state": {"method": "r²SCAN", "program": "our DFT code", "energy_above_hull_meV_per_atom": 29, "magnetic_order": "none"}, "run_times": {"this_property": ["Our DFT code, r²SCAN single point with Bader charges (8 atoms, 800 k-points): 25 s on 4 vCPUs (AMD EPYC)."]}}